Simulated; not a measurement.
{"formula": "Ru5IrGa6", "space_group": "Immm", "property": "electric field gradients and quadrupole couplings", "method": {"name": "r²SCAN", "program": "dft", "known_error": "These runs use's own PAW data, which differ from the ground state's."}, "notes": ["The gradients are for atoms at rest. Vzz is the tensor's principal value of largest size. A coupling is the size of eQVzz/h, for the isotope's tabulated quadrupole moment Q (Stone, IAEA, INDC(NDS)-0833, 2021). A site's number counts its element's sites in the structure's order.", "Spin–orbit coupling is left out, which can move the gradients at and beside Ir. In our tests it moved some heavy elements' by next to nothing, and Bi's in Bi₂Se₃ by over half."], "caution": "Some of these results are doubtful; see the notes after them.", "structure": {"cell": {"a": 4.245, "b": 6, "c": 12.735}, "sites": [["Ru", "2a", 0, 0, 0], ["Ru", "4i", 0, 0, 0.3353], ["Ru", "4j", 0.5, 0, 0.1674], ["Ir", "2d", 0.5, 0, 0.5], ["Ga", "4h", 0, 0.2539, 0.5], ["Ga", "8l", 0, 0.248, 0.1678]], "relaxed_in": "r²SCAN", "starting_structure": "a calculated one from the Alexandria database"}, "values": {"sites": {"Ru1": {"Vzz_1e21_V_per_m2": 2.6, "asymmetry": 0.03, "isotope": "101Ru", "quadrupole_coupling_size_MHz": 29.0, "highest_NQR_line_MHz": 8.69}, "Ru2": {"Vzz_1e21_V_per_m2": -1.22, "asymmetry": 0.1, "isotope": "101Ru", "quadrupole_coupling_size_MHz": 13.6, "highest_NQR_line_MHz": 4.07}, "Ru3": {"Vzz_1e21_V_per_m2": null}, "Ir": {"Vzz_1e21_V_per_m2": -1.68, "asymmetry": 0.84, "Vzz_axis": "along a", "isotope": "191Ir", "quadrupole_coupling_size_MHz": 33.2, "highest_NQR_line_MHz": 18.4}, "Ga1": {"Vzz_1e21_V_per_m2": 0.56, "asymmetry": 0.96, "isotope": "69Ga", "quadrupole_coupling_size_MHz": 2.31, "highest_NQR_line_MHz": 1.32}, "Ga2": {"Vzz_1e21_V_per_m2": 0.64, "asymmetry": 0.1, "isotope": "69Ga", "quadrupole_coupling_size_MHz": 2.66, "highest_NQR_line_MHz": 1.33}}}, "ground_state": {"method": "r²SCAN", "program": "dft", "energy_above_hull_meV_per_atom": 5, "magnetic_order": "none"}, "notes_on_the_results": {"notes": ["In 10²¹ V/m², Vzz comes out as −0.29 (asymmetry 0.81) at Ru3. That isn't given as a value, since it changes much with the k-points.", "At Ir, a coarser mesh of k-points changes the gradient by 18%.", "By Löwdin's projections in the DFT code, Ir's d orbitals hold 8.12 electrons, and dxy + dx²−y² − (dxz + dyz)/2 − dz² is 0.00, with z along the axis of Vzz. These counts move charge from anions to cations, so they compare only between sites with like neighbours, and to about 0.03 electron. A positive imbalance makes Vzz more positive, but uneven p orbitals, which aren't counted, often outweigh it.", "The gradient at Ir is less sure than the known error says.", "At Ru1, Ru2, Ga1 and Ga2, a coarser mesh of k-points may change the gradient by up to a quarter, or by 0.04 × 10²¹ V/m² where it is small.", "Where the asymmetry is near 1, Vzz's sign and axis say little."]}, "run_times": {"this_property": ["r²SCAN single point with electric field gradients (12 atoms, 1,125 k-points): 2.1 min on 4 vCPUs (Intel Xeon).", "r²SCAN single point with electric field gradients on a coarser k-mesh as a check (12 atoms, 540 k-points): 37 s on 4 vCPUs (Intel Xeon).", "r²SCAN single point (12 atoms, 540 k-points): 43 s on 4 vCPUs (AMD EPYC).", "Together these used 14 vCPU-minutes."]}}